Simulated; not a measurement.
{"formula": "Pd3Tl", "space_group": "I4/mmm", "property": "Seebeck coefficient against doping and temperature", "of": {"carriers": "electrons"}, "method": {"name": "Boltzmann equation at a constant relaxation time, on r²SCAN's bands with spin–orbit coupling", "program": "The DFT code and BoltzTraP2 26.3.1", "known_error": "In our tests on six undoped semimetals at 300 K, it had the wrong sign in four, and missed the measured coefficients by 9 to 177 μV/K. In later tests with the DFT code on ScAs and WSi₂, whose bands overlap by over 1 eV, it had the right signs, and missed their small coefficients by up to 7 μV/K. Our only test on a doped crystal whose bands overlap by over 0.1 eV in r²SCAN was Cu₃SbSe₄, which is really a semiconductor, and there it missed measured coefficients by up to 340 μV/K."}, "notes": ["BoltzTraP2 interpolated the bands from 804 k-points that symmetry leaves distinct, and misses further points near the edges by about 7 meV.", "Each mass is that of one parabolic band with as many electrons and the same conductivity or Seebeck coefficient. Those are of the electrons alone, and count the undoped crystal's own among them.", "The values without an axis are for grains of all orientations side by side.", "While one sign of carrier conducts, the coefficient depends on how the relaxation time changes with energy, and not on its length. The second set of values has scattering in proportion to the density of states, which in doped crystals missed measurements by more, nearly always falling short, and sometimes had the wrong sign. Among undoped semimetals it had the measured sign in CoSi, NbP, NbAs, TaAs and ScAs, but on r²SCAN's bands not in Fe₂VAl.", "Doping only moves the Fermi level in the static crystal's bands, which is crude at 10²¹ per cm³. Phonon drag and polarons are left out, and whether the crystal can be so doped or so heated isn't calculated."], "caution": "Some of these results are doubtful; see the notes after them.", "structure": {"cell": {"a": 4.137, "c": 15.452}, "sites": [["Pd", "4c", 0, 0.5, 0], ["Pd", "4d", 0, 0.5, 0.25], ["Pd", "4e", 0, 0, 0.1257], ["Tl", "4e", 0, 0, 0.3746]], "relaxed_in": "r²SCAN", "starting_structure": "a calculated one from the Materials Project"}, "values": {"net_doping_per_cm3": [1e+18, 1e+19, 1e+20, 1e+21], "seebeck_coefficient_microvolt_per_K": {"300 K": [6, 6, 6, 1], "600 K": [3, 3, 2, -9], "900 K": [-12, -12, -14, -31]}, "seebeck_coefficient_with_scattering_by_density_of_states_microvolt_per_K": {"300 K": [-23, -23, -22, -9], "600 K": [-39, -39, -37, -18], "900 K": [-44, -44, -42, -26]}, "seebeck_coefficient_by_axis_microvolt_per_K": {"a": {"300 K": [2, 2, 2, 0], "600 K": [0, 0, 0, -7], "900 K": [-9, -9, -10, -23]}, "c": {"300 K": [15, 15, 16, 3], "600 K": [10, 10, 9, -15], "900 K": [-21, -21, -23, -51]}}, "conductivity_over_relaxation_time_1e18_per_ohm_m_s": {"300 K": [120, 120, 120, 120], "600 K": [120, 120, 120, 120], "900 K": [130, 130, 130, 130]}, "conductivity_over_relaxation_time_by_axis_1e18_per_ohm_m_s": {"a": {"300 K": [130, 130, 130, 130], "600 K": [130, 130, 130, 130], "900 K": [140, 140, 140, 140]}, "c": {"300 K": [110, 110, 100, 88], "600 K": [100, 100, 100, 98], "900 K": [110, 110, 110, 120]}}, "undoped_seebeck_coefficient_microvolt_per_K": {"300 K": 6, "600 K": 3, "900 K": -12}, "undoped_seebeck_coefficient_with_scattering_by_density_of_states_microvolt_per_K": {"300 K": -23, "600 K": -39, "900 K": -44}, "undoped_seebeck_coefficient_by_axis_microvolt_per_K": {"a": {"300 K": 2, "600 K": 0, "900 K": -9}, "c": {"300 K": 15, "600 K": 10, "900 K": -21}}, "undoped_conductivity_over_relaxation_time_1e18_per_ohm_m_s": {"300 K": 120, "600 K": 120, "900 K": 130}, "undoped_conductivity_over_relaxation_time_by_axis_1e18_per_ohm_m_s": {"a": {"300 K": 130, "600 K": 130, "900 K": 140}, "c": {"300 K": 110, "600 K": 100, "900 K": 110}}, "undoped_carriers_of_each_sign_per_cm3": {"300 K": 6.7e+20, "600 K": 8.1e+20, "900 K": 1.1e+21}, "fermi_level_above_the_conduction_band_bottom_eV": {"300 K": [0.28, 0.28, 0.29, 0.39], "600 K": [0.3, 0.31, 0.31, 0.4], "900 K": [0.34, 0.34, 0.34, 0.41]}, "conductivity_mass_in_electron_masses": {"300 K": [0.32, 0.32, 0.32, 0.39], "600 K": [0.35, 0.35, 0.35, 0.4], "900 K": [0.39, 0.39, 0.39, 0.42]}, "seebeck_mass_in_electron_masses": {"300 K": [0.91, 0.91, 0.9, 0.82], "600 K": [0.97, 0.97, 0.96, 1.0], "900 K": [1.2, 1.2, 1.2, 1.3]}, "highest_power_factor_over_relaxation_time_1e10_W_per_m_K2_s": {"600 K": 1.0, "900 K": 13}, "doping_at_that_power_factor_per_cm3": {"600 K": 1e+21, "900 K": 1e+21}, "seebeck_coefficient_at_that_power_factor_microvolt_per_K": {"600 K": -9, "900 K": -31}, "overlap_of_these_bands_eV": 0.58}, "ground_state": {"method": "r²SCAN", "program": "dft", "energy_above_hull_meV_per_atom": 0, "magnetic_order": "none"}, "notes_on_the_results": {"notes": ["The undoped crystal's own electrons and holes change the coefficient by 10 μV/K or more up to 10²¹ per cm³ at 300 K, up to 10²¹ at 600 K and up to 10²¹ at 900 K, and the second set's often at heavier doping and lower temperature too. Those values, of which some even have their sign reversed, hang on the overlap, and on giving electrons and holes the same relaxation time.", "The bands have an overlap of 0.58 eV, against an overlap of 0.69 eV without spin–orbit coupling. A narrow gap or an overlap can change much with the method, and these results with it.", "Within 0.3 eV of their bottom, the conduction bands have minima at the zone-boundary point k = (0.5, 0.5, 0) (2 valleys), at a point near k = (0.5, 0.37, 0.5) (8 valleys, 0.12 eV higher) and at the zone-boundary point k = (0, 0, 1) (one valley, 0.27 eV higher). Here k is in the reciprocal axes of the conventional cell. Valleys with a barrier of under 15 meV between them count as one.", "If the real crystal has a gap, even HSE06 may leave it too narrow or closed, since the structure was relaxed without one, which can move the bonds that set it.", "The undoped values hang on the overlap, and the coefficient above all on the assumption that electrons and holes have the same relaxation time. At 300 and 600 K the two sets disagree even in its sign, so the bands alone don't settle it.", "The highest power factor is sought among the dopings of 10¹⁷ to 10²¹ per cm³ that give the coefficient the carriers' own sign, and leave the Fermi level within 0.5 eV of the overlap. At 600 and 900 K it is still rising at one of those limits. At 300 K there is no such doping. At 600 and 900 K its coefficient is under 100 μV/K in size, so the carriers' own conduction of heat would leave a poor thermoelectric."]}, "run_times": {"this_property": ["r²SCAN+SOC single point with band energies, 4 runs (8 atoms, 400 k-points): from 11 s (bands at 48 k-points) to 34 s (bands at 263 k-points) on 16 vCPUs (AMD EPYC), summing to 1.8 min.", "BoltzTraP2, band interpolation and Boltzmann transport (8 atoms, 18 bands, 804 irreducible k-points): 36 s on 4 vCPUs (Intel Xeon).", "BoltzTraP2, band interpolation and search for valleys (8 atoms, 18 bands, 804 irreducible k-points): 25 s on 4 vCPUs (Intel Xeon).", "Together these used 33 vCPU-minutes."]}}